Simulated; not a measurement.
{"formula": "Ba2H3Br", "space_group": "P-3m1", "property": "infrared spectrum", "method": {"name": "r²SCAN, from the harmonic vibrations at Γ and the Born charges", "program": "dft", "known_error": "In our tests of r²SCAN on 200 measured infrared and Raman lines of 41 crystals, half of the frequencies were within 1.6% and nine in ten within 7%, soft ones worst, but no intensity was compared with a measurement."}, "notes": ["By symmetry, the optical modes are 2A1g + 2Eg, seen in Raman spectra alone; and 3A2u + 3Eu, seen in infrared spectra alone.", "Only a few kinds of bond are examined in naming a mode's motion, so it may also stretch others.", "The lines are at their harmonic, transverse frequencies. Stability away from Γ wasn't calculated. Intensities are areas, averaged over directions and for a mole of the formula as it's written. A relative one has the largest as 100, and is null where symmetry forbids the line. Brackets give the direction of the field that is absorbed. Only the main shares of the kinetic energy are given.", "The remaining notes are on the crystal's structure and ground state.", "The gap in r²SCAN is typically 20 to 30% too narrow, by our tests."], "structure": {"cell": {"a": 4.457, "c": 7.623}, "sites": [["Ba", "2d", "1/3", "2/3", 0.1967], ["H", "1a", 0, 0, 0], ["H", "2d", "1/3", "2/3", 0.8481], ["Br", "1b", 0, 0, 0.5]], "relaxed_in": "r²SCAN", "starting_structure": "a measured one from the Crystallography Open Database"}, "values": {"infrared_active_lines": 6, "strongest_line_cm-1": 474, "its_intensity_km_per_mol": 6240, "total_intensity_km_per_mol": 11124, "highest_polar_longitudinal_frequency_cm-1": 996, "lines": [{"frequency_cm-1": 70, "symmetry": "Eg", "relative_intensity": null, "raman_active": true, "kinetic_energy": "Ba 100%"}, {"frequency_cm-1": 79, "symmetry": "Eu (⊥ c)", "relative_intensity": 1, "raman_active": false, "kinetic_energy": "Br 78%, Ba 22%"}, {"frequency_cm-1": 105, "symmetry": "A2u (∥ c)", "relative_intensity": 1, "raman_active": false, "kinetic_energy": "Br 77%, Ba 23%"}, {"frequency_cm-1": 125, "symmetry": "A1g", "relative_intensity": null, "raman_active": true, "kinetic_energy": "Ba 100%"}, {"frequency_cm-1": 474, "symmetry": "Eu (⊥ c)", "relative_intensity": 100, "raman_active": false, "kinetic_energy": "H 99%", "motion": "stretches Ba–H"}, {"frequency_cm-1": 604, "symmetry": "A2u (∥ c)", "relative_intensity": 1, "raman_active": false, "kinetic_energy": "H 100%", "motion": "stretches Ba–H"}, {"frequency_cm-1": 702, "symmetry": "A1g", "relative_intensity": null, "raman_active": true, "kinetic_energy": "H 100%"}, {"frequency_cm-1": 734, "symmetry": "A2u (∥ c)", "relative_intensity": 37, "raman_active": false, "kinetic_energy": "H 99%", "motion": "stretches Ba–H"}, {"frequency_cm-1": 871, "symmetry": "Eg", "relative_intensity": null, "raman_active": true, "kinetic_energy": "H 100%", "motion": "stretches Ba–H"}, {"frequency_cm-1": 900, "symmetry": "Eu (⊥ c)", "relative_intensity": 37, "raman_active": false, "kinetic_energy": "H 100%", "motion": "stretches Ba–H"}]}, "ground_state": {"method": "r²SCAN", "program": "dft", "energy_above_hull_meV_per_atom": 0, "magnetic_order": "none"}, "notes_on_the_results": {"notes": ["The Born charges, as means over directions and each element's atoms, are 2.31 for Ba, −1.11 for H and −1.31 for Br."]}, "run_times": {"this_property": ["r²SCAN DFPT Γ-point phonons, permittivity and Born charges with their ground state (6 atoms, 75 k-points, further k-points of its own for the field's response): 39 s on 4 vCPUs (Intel Xeon)."]}}